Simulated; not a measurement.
{"material": "Zn(0001) on Ti-ended Ti₂AlC(0001) (211 MAX structure)", "family": "metal films on conducting carbides and nitrides", "design": {"metal": "Zn(0001)", "substrate": "Ti2AlC(0001):Ti"}, "interface": "Zn(0001) on Ti-ended Ti₂AlC(0001) (211 MAX structure)", "metal_structure": "hcp", "model": "A clean film on a clean face, at 0 K. It is strained to a common cell with at least six of its atoms to a layer, and never to a smaller one or a multiple of that, even where the two lattices match, so it usually meets the face at many different sites. The work of adhesion is the work to part them, or twice the metal's surface energy if that is less. The contact angle follows from it by the Young–Dupré equation.", "method": "r²SCAN+rVV10 with PAW at 450 eV, in the DFT code. The learned potential PET-MAD searched for the face's reconstruction and the film's placing, and DFT relaxed the lowest that it found, with the ceramic's lower half held and the film's outer layers rigid. There is no dipole correction. Each material's crystal and surface energy, and an insulator's band edges, were calculated once beforehand, and aren't among this design's timed runs.", "check_against_measurements": {"summary": "The work of adhesion was compared with published wetting, mostly read at second hand (Samsonov 1980, Xiao 1996, Nicholas 1998, Frage 2002, and others). Nearly all is of liquid drops, whose works were divided by 0.78, the median ratio of the liquids' measured tensions to the calculated surface energies. Only six pairs on these crystals were scored, too few for a verdict. Changes between Ag, Cu, Co and Ni on TiN were 0.89 J/m² off, against 1.68 for predicting none. The one change of substrate was 2.7 J/m² off, against a single doubtful angle for Co on ZrN, so the least change is supported only for a change of metal. On TiN and TiC, Ag, Cu, Co and Sn came out 0.5 to 1.2 J/m² too high. Pairs that reacted in the laboratory or were disputed were left out, though some are allowed here, such as Co on TiC. The angle was not scored, and the height is unchecked. Those six are all on the rock salt structure. Two that were found later, Cu on Mo₂C and Ag on Ti₂SnC, were missed by 0.1 and 0.2 J/m². The second was calculated to wet fully, so its value is just twice silver's surface energy. The other structures are unchecked, as are films of Sb, Bi and compounds.", "properties": {"work of adhesion": {"bar": "missed, with an error in a change of 1.30 J/m² where at most 0.45 was allowed, on 4 independent changes where 8 were needed", "least_change_taken_as_resolved": "1.5 J/m²"}}}, "warnings": ["This face's ending names its highest atoms, or an ionic crystal's highest cation, which needn't make up its whole outer plane."], "caution": "Some of these results are doubtful; see the notes after them.", "work_of_adhesion_J_per_m2": 1.15, "work_to_part_J_per_m2": 3.57, "work_to_part_before_sides_relax_J_per_m2": 3.88, "work_to_part_by_PET_MAD_J_per_m2": 3.23, "given_back_as_sides_relax_J_per_m2": {"film": 0.28, "ceramic": 0.03}, "contact_angle_degrees": 0, "metal_surface_energy_J_per_m2": 0.58, "ceramic_surface_energy_mean_of_both_faces_J_per_m2": 2.33, "first_layer_above_highest_ceramic_atom_angstrom": 2.26, "first_layer_to_nearest_ceramic_atom": {"Zn–Al": {"least_angstrom": 6.96, "mean_angstrom": 6.98, "film_atoms": 9, "film_atoms_near_the_least": 9, "near_means_within_angstrom": 0.35}, "Zn–Ti": {"least_angstrom": 2.6, "mean_angstrom": 2.68, "film_atoms": 9, "film_atoms_near_the_least": 9, "near_means_within_angstrom": 0.35}, "Zn–C": {"least_angstrom": 3.46, "mean_angstrom": 3.57, "film_atoms": 9, "film_atoms_near_the_least": 9, "near_means_within_angstrom": 0.35}}, "in_the_top_angstrom_of_a_cell_of_the_bare_face": "1 Ti", "area_angstrom2": 56.4, "film_principal_strains": [0.0274, 0.0274], "angle_as_laid_between_film_shortest_in_plane_bond_and_face_shortest_repeat_degrees": 19.1, "k_mesh": [4, 4, 1], "crystals": ["Ti₂AlC is indexed in P63/mmc, with a = 3.049 Å, c = 13.687 Å, as DFT relaxed it. It started from the Materials Project's entry mp-12990, which PET-MAD relaxed first."], "structure_relaxed_by_PET_MAD": {"cell_angstrom": [[1.525, -7.923, 0.0], [7.624, -2.641, 0.0], [0.0, 0.0, 31.552]], "elements": ["Al", "Al", "Al", "Al", "Al", "Al", "Al", "Ti", "Ti", "Ti", "Ti", "Ti", "Ti", "Ti", "C", "C", "C", "C", "C", "C", "C", "Ti", "Ti", "Ti", "Ti", "Ti", "Ti", "Ti", "Al", "Al", "Al", "Al", "Al", "Al", "Al", "Ti", "Ti", "Ti", "Ti", "Ti", "Ti", "Ti", "C", "C", "C", "C", "C", "C", "C", "Ti", "Ti", "Ti", "Ti", "Ti", "Ti", "Ti", "Zn", "Zn", "Zn", "Zn", "Zn", "Zn", "Zn", "Zn", "Zn", "Zn", "Zn", "Zn", "Zn", "Zn", "Zn", "Zn", "Zn", "Zn", "Zn", "Zn", "Zn", "Zn", "Zn", "Zn", "Zn", "Zn", "Zn", "Zn", "Zn", "Zn", "Zn", "Zn", "Zn", "Zn", "Zn", "Zn"], "positions_angstrom": [[4.574, -6.162, 5.5], [1.524, -6.162, 5.5], [3.049, -3.521, 5.5], [7.623, -6.162, 5.5], [1.524, -0.88, 5.5], [6.098, -3.521, 5.5], [6.098, -8.803, 5.5], [6.098, -7.042, 7.73], [3.049, -7.042, 7.73], [4.574, -4.402, 7.73], [1.524, -4.402, 7.73], [3.049, -1.761, 7.73], [7.623, -4.402, 7.73], [7.623, -9.683, 7.73], [7.623, -7.923, 8.892], [4.574, -7.923, 8.892], [6.098, -5.282, 8.892], [3.049, -5.282, 8.892], [4.574, -2.641, 8.892], [1.524, -2.641, 8.892], [7.623, -2.641, 8.892], [4.574, -6.162, 10.03], [1.525, -6.162, 10.03], [3.049, -3.521, 10.03], [7.624, -6.162, 10.03], [1.525, -0.88, 10.03], [6.099, -3.521, 10.03], [6.099, -8.803, 10.03], [6.096, -7.038, 12.308], [3.043, -7.032, 12.31], [4.574, -4.398, 12.308], [1.52, -4.407, 12.31], [3.048, -1.758, 12.305], [7.621, -4.4, 12.308], [7.631, -9.68, 12.31], [4.571, -6.152, 14.588], [1.526, -6.162, 14.612], [3.045, -3.532, 14.581], [7.617, -6.171, 14.588], [1.519, -0.872, 14.581], [6.11, -3.523, 14.588], [6.111, -8.802, 14.581], [7.624, -7.942, 15.762], [4.582, -7.918, 15.716], [6.099, -5.282, 15.743], [3.034, -5.274, 15.763], [4.576, -2.649, 15.716], [1.518, -2.639, 15.717], [9.166, -10.555, 15.762], [6.097, -7.049, 16.872], [3.11, -7.024, 16.891], [4.568, -4.395, 16.872], [1.479, -4.36, 16.89], [3.049, -1.76, 16.815], [7.631, -4.398, 16.872], [7.612, -9.742, 16.89], [7.751, -11.705, 19.119], [5.439, -10.864, 19.139], [10.736, -12.469, 19.139], [7.685, -8.588, 19.286], [5.166, -8.331, 19.138], [9.682, -10.16, 19.283], [8.86, -14.062, 19.119], [6.258, -13.832, 19.124], [11.576, -15.56, 19.291], [9.618, -11.513, 21.461], [7.112, -10.483, 21.353], [4.569, -9.672, 21.409], [9.143, -8.794, 21.53], [6.553, -7.847, 21.462], [3.997, -7.07, 21.355], [10.221, -14.111, 21.359], [7.617, -13.197, 21.43], [5.16, -12.304, 21.467], [8.127, -11.725, 23.682], [5.586, -10.845, 23.682], [10.668, -12.605, 23.682], [7.618, -9.084, 23.682], [5.077, -8.204, 23.682], [10.16, -9.964, 23.682], [8.635, -14.366, 23.682], [6.094, -13.486, 23.682], [11.176, -15.246, 23.682], [9.651, -11.432, 26.052], [7.11, -10.551, 26.052], [4.569, -9.671, 26.052], [9.143, -8.791, 26.052], [6.602, -7.91, 26.052], [4.061, -7.03, 26.052], [10.16, -14.072, 26.052], [7.618, -13.192, 26.052], [5.077, -12.312, 26.052]]}, "structure_relaxed_by_DFT": {"cell_angstrom": [[1.525, -7.923, 0.0], [7.624, -2.641, 0.0], [0.0, 0.0, 31.552]], "elements": ["Al", "Al", "Al", "Al", "Al", "Al", "Al", "Ti", "Ti", "Ti", "Ti", "Ti", "Ti", "Ti", "C", "C", "C", "C", "C", "C", "C", "Ti", "Ti", "Ti", "Ti", "Ti", "Ti", "Ti", "Al", "Al", "Al", "Al", "Al", "Al", "Al", "Ti", "Ti", "Ti", "Ti", "Ti", "Ti", "Ti", "C", "C", "C", "C", "C", "C", "C", "Ti", "Ti", "Ti", "Ti", "Ti", "Ti", "Ti", "Zn", "Zn", "Zn", "Zn", "Zn", "Zn", "Zn", "Zn", "Zn", "Zn", "Zn", "Zn", "Zn", "Zn", "Zn", "Zn", "Zn", "Zn", "Zn", "Zn", "Zn", "Zn", "Zn", "Zn", "Zn", "Zn", "Zn", "Zn", "Zn", "Zn", "Zn", "Zn", "Zn", "Zn", "Zn", "Zn"], "positions_angstrom": [[4.574, -6.162, 5.5], [1.524, -6.162, 5.5], [3.049, -3.521, 5.5], [7.623, -6.162, 5.5], [1.524, -0.88, 5.5], [6.098, -3.521, 5.5], [6.098, -8.803, 5.5], [6.098, -7.042, 7.73], [3.049, -7.042, 7.73], [4.574, -4.402, 7.73], [1.524, -4.402, 7.73], [3.049, -1.761, 7.73], [7.623, -4.402, 7.73], [7.623, -9.683, 7.73], [7.623, -7.923, 8.892], [4.574, -7.923, 8.892], [6.098, -5.282, 8.892], [3.049, -5.282, 8.892], [4.574, -2.641, 8.892], [1.524, -2.641, 8.892], [7.623, -2.641, 8.892], [4.574, -6.162, 10.03], [1.525, -6.162, 10.03], [3.049, -3.521, 10.03], [7.624, -6.162, 10.03], [1.525, -0.88, 10.03], [6.099, -3.521, 10.03], [6.099, -8.803, 10.03], [6.094, -7.035, 12.31], [3.043, -7.026, 12.314], [4.579, -4.399, 12.31], [1.514, -4.411, 12.314], [3.049, -1.759, 12.306], [7.62, -4.404, 12.309], [7.637, -9.684, 12.313], [4.571, -6.145, 14.588], [1.524, -6.16, 14.618], [3.042, -3.531, 14.576], [7.611, -6.168, 14.588], [1.517, -0.866, 14.575], [6.111, -3.524, 14.587], [6.112, -8.8, 14.576], [7.619, -7.943, 15.763], [4.584, -7.918, 15.704], [6.098, -5.279, 15.744], [3.029, -5.264, 15.764], [4.57, -2.648, 15.704], [1.518, -2.63, 15.704], [9.17, -10.551, 15.762], [6.09, -7.053, 16.872], [3.124, -7.018, 16.892], [4.566, -4.384, 16.872], [1.466, -4.345, 16.893], [3.049, -1.757, 16.811], [7.639, -4.396, 16.87], [7.603, -9.756, 16.892], [7.81, -11.7, 19.109], [5.526, -10.808, 19.108], [10.735, -12.554, 19.105], [7.665, -8.622, 19.241], [5.093, -8.287, 19.104], [9.747, -10.152, 19.245], [8.83, -14.1, 19.11], [6.225, -13.792, 19.112], [11.557, -15.495, 19.249], [9.628, -11.504, 21.425], [7.127, -10.487, 21.347], [4.575, -9.676, 21.371], [9.14, -8.797, 21.492], [6.556, -7.853, 21.427], [3.996, -7.054, 21.358], [10.214, -14.124, 21.357], [7.622, -13.191, 21.398], [5.156, -12.305, 21.431], [8.128, -11.73, 23.635], [5.586, -10.849, 23.635], [10.669, -12.61, 23.635], [7.619, -9.089, 23.635], [5.078, -8.208, 23.635], [10.161, -9.969, 23.635], [8.636, -14.37, 23.635], [6.095, -13.49, 23.635], [11.177, -15.251, 23.635], [9.652, -11.436, 26.005], [7.111, -10.556, 26.005], [4.57, -9.676, 26.005], [9.144, -8.795, 26.005], [6.603, -7.915, 26.005], [4.062, -7.035, 26.005], [10.161, -14.077, 26.005], [7.619, -13.197, 26.005], [5.078, -12.317, 26.005]]}, "work_of_adhesion_is_capped": "The calculated work to part is larger than the metal's own work of cohesion, so the work of adhesion is the latter. The work to part is the interface's, and a margin of under about 0.1 J/m² doesn't settle which would break first.", "notes_on_the_results": {"known_limit": "The work to part is the strained film's, while the metal's surface energy is the unstrained one. The contact angle, the cap on the work of adhesion and any interface energy therefore mix the two, and may be biased where the strain changes the film's area by over 5%, as it does in this cell. The size of that bias wasn't calculated. "}, "run_times": ["search of a film's placings with PET-MAD (92 atoms): 55 s on 16 vCPUs (AMD EPYC).", "r²SCAN+rVV10 relaxation of a slab, 5 runs (36 to 92 atoms): 31 to 135 s each on 16 vCPUs (AMD EPYC)."]}